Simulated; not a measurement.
{"formula": "CsMn(SCN)3", "space_group": "P2_1/c", "property": "Bader charges", "method": {"name": "r²SCAN, with Bader's analysis of the density", "program": "our DFT code", "known_error": "In our tests on over 100 crystals, our DFT code's and VASP's mean charges of an element differed by 0.01 e in the median, and by about 0.3 e at most, in perchlorates, where our DFT code's match a calculation with all the electrons."}, "notes": ["Sites are numbered by element in the order of the structure's list, and are given only where an element's atoms differ by 0.05 e or more.", "A Bader charge is not an oxidation state: in a salt it's usually smaller, and in an alloy it also counts how the atoms share the space.", "Our own script averages the atoms' charges, and gives any maximum of the density on a bond between two like atoms of a non-metal or metalloid to those atoms.", "The remaining notes are on the crystal's structure and ground state.", "r²SCAN can choose the wrong magnetic order, or give one to a crystal that really has none."], "caution": "The crystal's structure or ground state is in some doubt; see the notes after the results.", "structure": {"cell": {"a": 5.681, "b": 13.665, "c": 13.547, "beta": 109.08}, "sites": [["Cs", "4e", 0.071, 0.2206, 0.2148], ["Mn", "2a", 0, 0, 0], ["Mn", "2d", 0.5, 0, 0.5], ["C", "4e", 0.0369, 0.5961, 0.0758], ["C", "4e", 0.3236, 0.5494, 0.738], ["C", "4e", 0.4812, 0.6224, 0.4944], ["N", "4e", 0.1535, 0.0611, 0.426], ["N", "4e", 0.2093, 0.5028, 0.6654], ["N", "4e", 0.2783, 0.5911, 0.4738], ["S", "4e", 0.239, 0.1671, 0.9776], ["S", "4e", 0.2956, 0.6482, 0.0783], ["S", "4e", 0.4797, 0.6157, 0.8383]], "relaxed_in": "r²SCAN", "starting_structure": "a measured one from the Crystallography Open Database"}, "values": {"mean_charges_e": {"Cs": 0.88, "Mn": 1.48, "C": 0.55, "N": -1.46, "S": 0.12}, "charges_of_unlike_sites_e": {"Mn1": 1.53, "Mn2": 1.43, "S1": 0.12, "S2": 0.15, "S3": 0.09}, "mean_basin_volumes_Å3": {"Cs": 39.4, "Mn": 11.0, "C": 11.4, "N": 19.4, "S": 30.8}}, "ground_state": {"method": "r²SCAN", "program": "our DFT code", "energy_above_hull_meV_per_atom": 175, "magnetic_order": "antiferromagnetic"}, "notes_on_the_results": {"notes": ["The basins leave out 5% of the cell, where the density is under 0.001 electrons per bohr³.", "The remaining notes are on the crystal's structure and ground state.", "Without a U, the gap in r²SCAN of a compound with moments on an open d shell can be several times too narrow."]}, "run_times": {"this_property": ["Our DFT code, r²SCAN single point with Bader charges (88 atoms, 24 k-points, spin-polarised): 5.0 min on 16 vCPUs (AMD EPYC)."]}}